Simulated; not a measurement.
{"material": "amorphous Ta₅₇Si₃₀Al₁₃ oxide", "family": "optical oxide films and glasses", "design": {"base": "Ta", "second": "Si", "second_percent": 30, "third": "Al", "third_percent": 13, "fourth": null, "fourth_percent": 0}, "nominal_atomic_percent": {"Al": 4.04, "O": 68.94, "Si": 9.32, "Ta": 17.7}, "method": "One cell of this glass, which learned potentials quenched from the melt and DFT then relaxed. One cell's values scatter about the glass's. Springs kept the hot anions from pairing. So fast a quench leaves more disorder than a real glass has, and the composition may really crystallise or unmix. VASP then calculated the cells in r²SCAN+rVV10 at one k-point, without spin. A cell counts as relaxed if no force is over 0.15 eV/Å. A learned potential proposes how the ions follow a strain or a field, and directions in which it slides are pinned. That can leave one cell's modulus a fifth too high. The moduli are Voigt's averages, an upper bound. Neighbours are counted within 1.32 times the cation's usual distance to its three nearest anions, and their means are over the cations. The mean bond length averages each kind of bond's median. The formation energy is from the elements' crystals and molecules, whose runs had their own cutoff and k-meshes, with no correction. The electrons' responses are plain r²SCAN's. The spectrum is of independent electrons on a finer mesh, with the empty bands raised by HSE06's shift. Tauc's line is fitted where α is 30,000 to 200,000 per cm, and no gap is given where it ends well below the cells' lowest transitions. The index is at 633 nm, from ε∞ in a finite field, with that spectrum's dispersion.", "check_against_measurements": {"summary": "Against measurements on dense films and bulk glasses of oxides and oxynitrides, this method's mean error, and its root-mean-square error in a change, were: density 1% low and 5% (45 cases); Young's modulus 18% low and 21% (29 cases); index 1% high and 3% (34 cases); dielectric constant κ 3% low and 37% (76 cases); Tauc gap 13% low and 23% (31 cases, and 1 with no value). Over amorphous materials of all sorts, they were 1% high and 2% for 50 bond lengths, and 1% high and 13% for 53 coordination numbers. No formation energy or thermal conductivity was compared.", "properties": {"density": {"bar": "met", "least_change_taken_as_resolved": "12%"}, "Young's modulus": {"bar": "missed, with an error in a change of 21% (23% among films), against a bar of 11% and 64% for predicting no change", "least_change_taken_as_resolved": "26%"}, "refractive index": {"bar": "missed, with an error in a change of 4.1% among films, against a bar of 3.5% and 19% for predicting no change", "least_change_taken_as_resolved": "7%"}, "dielectric constant κ": {"bar": "missed, with an error in a change of 37% (45% among films), against a bar of 15% and 90% for predicting no change", "least_change_taken_as_resolved": "57%"}, "Tauc gap": {"bar": "missed, with an error in a change of 23%, against a bar of 9% and 39% for predicting no change", "least_change_taken_as_resolved": "26%"}, "mean bond length": {"bar": "missed, with an error in a change of 2.7% among films, against a bar of 2% and 22% for predicting no change", "least_change_taken_as_resolved": "4%"}, "mean coordination number": {"bar": "missed, with an error in a change of 13% (15% among films), against a bar of 10% and 69% for predicting no change", "least_change_taken_as_resolved": "17%"}}}, "atoms_in_the_cell": {"Al": 4, "O": 69, "Si": 9, "Ta": 18}, "density_g_per_cm3": 5.24, "youngs_modulus_gpa": 71.775, "mean_coordination": 4.71, "mean_bond_length_angstrom": 1.832, "formation_energy_ev_per_atom": -3.005, "static_dielectric_constant": 9.427, "refractive_index": 1.815, "tauc_gap_ev": 4.931, "bulk_modulus_gpa": 53.962, "shear_modulus_gpa": 28.074, "electronic_dielectric_constant": 3.19, "hse06_gap_between_levels_at_gamma_ev": 5.016, "failures": [], "structure_from_the_learned_potential": {"cubic_cell_side_angstrom": 11.451, "positions_angstrom": {"Al": [[7.817, 3.159, 5.134], [10.867, 8.663, 0.583], [1.12, 5.294, 3.293], [5.149, 1.83, 4.431]], "O": [[9.05, 3.139, 10.935], [4.572, 0.863, 10.972], [3.705, 2.402, 3.681], [1.131, 7.88, 6.115], [6.437, 2.971, 3.927], [2.337, 5.314, 0.099], [1.384, 1.212, 7.781], [9.611, 8.936, 1.868], [9.24, 3.315, 4.128], [2.462, 0.78, 5.287], [7.834, 10.26, 2.764], [0.635, 4.861, 4.913], [7.661, 6.972, 10.042], [4.764, 7.523, 9.03], [4.993, 9.966, 9.913], [6.422, 1.138, 8.518], [5.354, 0.184, 3.822], [7.335, 1.127, 11.268], [9.945, 0.457, 7.129], [7.715, 1.622, 5.91], [11.394, 4.087, 7.943], [6.317, 3.317, 10.681], [3.724, 11.073, 7.701], [10.757, 1.739, 9.479], [10.418, 2.311, 1.834], [6.875, 6.798, 7.325], [9.818, 0.411, 3.975], [7.062, 7.541, 4.818], [0.065, 4.895, 1.938], [2.52, 3.23, 6.507], [5.315, 8.869, 3.471], [2.471, 8.613, 8.188], [4.537, 6.691, 2.364], [2.723, 10.435, 11.011], [2.762, 0.133, 2.753], [7.546, 3.198, 1.582], [0.294, 7.195, 0.524], [8.734, 2.711, 8.24], [6.296, 4.779, 8.57], [5.492, 8.949, 6.919], [1.083, 0.974, 0.282], [2.67, 4.815, 2.708], [1.261, 7.058, 3.335], [5.042, 3.854, 1.752], [5.067, 5.799, 11.235], [0.084, 3.59, 10.858], [3.904, 2.394, 8.657], [8.935, 9.184, 5.174], [11.218, 2.27, 5.606], [8.823, 8.224, 7.77], [9.75, 0.326, 0.161], [4.766, 10.268, 1.18], [6.804, 5.386, 3.0], [8.595, 11.276, 9.284], [7.198, 7.919, 1.655], [1.057, 2.112, 3.395], [4.882, 1.763, 6.137], [11.373, 7.566, 8.454], [7.771, 10.018, 0.073], [7.487, 10.451, 6.859], [0.534, 9.911, 0.935], [9.866, 8.477, 10.6], [8.905, 5.343, 8.26], [10.386, 5.641, 10.204], [11.383, 9.586, 3.829], [2.939, 9.38, 4.12], [0.39, 10.712, 9.899], [7.491, 4.514, 6.102], [0.362, 9.999, 7.375]], "Si": [[8.018, 9.295, 1.466], [8.38, 11.374, 10.843], [1.199, 10.844, 11.294], [0.933, 8.518, 7.635], [6.455, 3.886, 2.545], [2.463, 1.401, 3.752], [7.596, 2.725, 0.05], [4.289, 10.729, 11.154], [7.436, 5.276, 7.471]], "Ta": [[6.239, 7.262, 3.145], [10.912, 1.878, 0.058], [4.282, 10.406, 3.021], [0.759, 3.641, 6.303], [5.965, 6.304, 9.697], [8.081, 0.666, 7.475], [9.594, 7.245, 9.265], [1.35, 8.521, 4.38], [5.35, 1.989, 9.69], [9.51, 10.034, 3.709], [3.852, 5.271, 1.363], [11.405, 0.217, 8.292], [3.269, 1.369, 6.953], [10.58, 2.106, 3.724], [4.253, 9.299, 8.265], [7.412, 8.528, 6.505], [9.939, 3.715, 9.156], [0.444, 5.388, 0.202]]}}, "structure_relaxed_by_dft": {"cubic_cell_side_angstrom": 11.438, "positions_angstrom": {"Al": [[7.826, 3.153, 5.127], [10.827, 8.654, 0.599], [1.116, 5.159, 3.33], [5.17, 1.815, 4.404]], "O": [[9.056, 3.115, 10.898], [4.572, 0.941, 10.95], [3.734, 2.384, 3.642], [1.16, 7.878, 6.119], [6.457, 2.956, 3.918], [2.316, 5.316, 0.129], [1.309, 1.441, 7.608], [9.575, 8.963, 1.859], [9.248, 3.341, 4.134], [2.502, 0.772, 5.261], [7.774, 10.227, 2.792], [0.596, 4.615, 4.908], [7.669, 6.937, 10.053], [4.79, 7.583, 9.094], [5.053, 10.047, 9.873], [6.373, 1.216, 8.513], [5.351, 0.168, 3.818], [7.323, 1.148, 11.325], [9.899, 0.388, 7.161], [7.731, 1.613, 5.898], [11.381, 4.047, 7.904], [6.347, 3.381, 10.691], [3.657, 11.103, 7.728], [10.759, 1.732, 9.433], [10.41, 2.287, 1.802], [6.831, 6.797, 7.352], [9.797, 0.427, 3.89], [7.061, 7.531, 4.845], [0.078, 4.787, 1.948], [2.621, 3.26, 6.419], [5.298, 8.849, 3.486], [2.472, 8.614, 8.224], [4.527, 6.666, 2.387], [2.776, 10.443, 10.996], [2.767, 0.127, 2.707], [7.593, 3.238, 1.594], [0.198, 7.145, 0.618], [8.719, 2.698, 8.214], [6.245, 4.759, 8.558], [5.432, 8.944, 6.894], [1.097, 0.969, 0.286], [2.685, 4.75, 2.732], [1.214, 6.917, 3.403], [5.065, 3.835, 1.75], [5.051, 5.792, 11.241], [0.08, 3.585, 10.811], [3.861, 2.45, 8.632], [8.868, 9.235, 5.23], [11.174, 2.095, 5.586], [8.785, 8.233, 7.788], [9.753, 0.298, 0.124], [4.829, 10.29, 1.156], [6.815, 5.382, 3.027], [8.485, 11.289, 9.294], [7.185, 7.882, 1.667], [1.077, 2.111, 3.373], [4.933, 1.754, 6.118], [11.346, 7.626, 8.447], [7.718, 10.014, 0.095], [7.404, 10.458, 6.91], [0.565, 9.865, 0.862], [9.846, 8.498, 10.59], [8.879, 5.332, 8.252], [10.374, 5.638, 10.179], [11.308, 9.482, 3.814], [2.889, 9.332, 4.006], [0.487, 10.76, 9.813], [7.458, 4.498, 6.099], [0.455, 10.05, 7.314]], "Si": [[7.973, 9.28, 1.484], [8.335, 11.367, 10.86], [1.241, 10.838, 11.246], [0.953, 8.539, 7.619], [6.473, 3.887, 2.551], [2.484, 1.389, 3.719], [7.604, 2.746, 0.067], [4.338, 10.779, 11.128], [7.397, 5.268, 7.467]], "Ta": [[6.229, 7.245, 3.173], [10.902, 1.859, 0.039], [4.281, 10.386, 2.988], [0.795, 3.423, 6.334], [5.958, 6.301, 9.705], [8.035, 0.688, 7.5], [9.577, 7.25, 9.264], [1.324, 8.449, 4.351], [5.322, 2.099, 9.675], [9.465, 10.032, 3.729], [3.849, 5.246, 1.388], [11.436, 0.273, 8.215], [3.313, 1.406, 6.927], [10.582, 2.125, 3.712], [4.245, 9.319, 8.278], [7.376, 8.539, 6.522], [9.935, 3.724, 9.124], [0.427, 5.359, 0.227]]}}, "run_times": ["melt and quench on the learned potential PET-MAD-S 1.6 (with VASP's single points, to correct its pressure), 6 runs (100 to 103 atoms): 5,727 to 9,201 s each on 4 vCPUs (AMD EPYC).", "r²SCAN+rVV10 relaxation in VASP, 6 runs (100 to 103 atoms): 589 to 1,818 s each on 16 vCPUs (AMD EPYC, Intel Xeon).", "r²SCAN response to a field in VASP, 4 runs (100 to 103 atoms): 1,366 to 3,532 s each on 16 vCPUs (AMD EPYC, Intel Xeon).", "r²SCAN response to a field in VASP (again, by damped steps, as the Born charges had missed their sum rule), 3 runs (100 to 103 atoms): 2,712 to 4,162 s each on 16 vCPUs (AMD EPYC, Intel Xeon).", "r²SCAN+rVV10 force constants in VASP, 4 runs (100 to 103 atoms): 509 to 880 s each on 16 vCPUs (AMD EPYC, Intel Xeon).", "r²SCAN+rVV10 elastic constants in VASP, 6 runs (100 to 103 atoms): 1,128 to 1,277 s each on 16 vCPUs (AMD EPYC, Intel Xeon).", "HSE06 levels in VASP, 4 runs (100 to 103 atoms): 220 to 244 s each on 16 vCPUs (AMD EPYC, Intel Xeon).", "r²SCAN optical spectrum in VASP, 4 runs (100 to 103 atoms): 525 to 806 s each on 16 vCPUs (AMD EPYC)."]}